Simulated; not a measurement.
{"fragment": "Al", "formula": "Al", "covered_by": "P*, 8 in the cell, or 7.9 a nm²", "face": "RhAl(110)", "about": "Part of a network of reactions for the thermal atomic layer deposition of RhAl on itself. The slab was cut from the crystal at rev-vdW-DF2's lattice (a = 2.990 Å), and is 6.4 Å thick, with its lowest 50% of atoms held and Al and Rh outermost. In rev-vdW-DF2 it had the lowest surface energy of 8 endings of 5 low-index faces that aren't polar, each in its smallest cell, at chemical potentials midway between those of the film's equilibria with its two neighbouring solids. In rev-vdW-DF2's tests of this slab with Cl, CO and an adatom, a finer k-mesh than the energies' moved an energy of adsorption by up to 0.04 eV (2.3%), a wider cell (where the site was the same) by 0.009 eV (0.5%), and more held layers by 0.06 eV (3.7%), where the percentages are of those energies' mean size.", "method": "Plane-wave PAW DFT in our DFT code. rev-vdW-DF2 made the structures and vibrations, from starts that learned potentials proposed, and r²SCAN+rVV10, optB88-vdW and RPBE are single points on those structures. optB88-vdW is close kin to rev-vdW-DF2, so their agreement shows little. RPBE has no dispersion, so it binds large fragments too weakly, to the slab and to each other. A star marks what is adsorbed. Energies are electronic, with no zero-point energy unless they say so. PET-MAD ran with D3 dispersion. The slab is Al32Rh32, with its lowest 32 atoms held, in a cell of 1.01 nm² by 22.5 Å, with a dipole correction. Its k-mesh is 2×2 shifted for structures and 3×3 for energies, which are extrapolated from a Gaussian smearing of 0.2 eV. Each energy had a search for lower electronic states. rev-vdW-DF2's also tested for a magnet, and the other methods have spin only where it found one. In a bond or a structure the slab's atoms are marked (s) and the layer's (l), and z is from the slab's highest atom under the layer alone. Atoms count as bonded within 1.22 times the sum of their covalent radii plus 0.1 Å, and hollows of different stacking aren't told apart. Wavenumbers are with the slab held still, so by the reduced mass the stretch of a bond to one of its atoms is too low, by up to about half where that atom is much the lighter. The layer is held still too, so the stretch of a heavy atom's bond to one of its light atoms can be several times too low. The layer serves as the surface. Its atoms stay near their places in the lowest arrangement found in which all touch the slab, and none of the slab's moves by over about 1.8 Å. Each energy is taken against that layer alone. Whatever the equation names is added to the whole layer. Whether such a layer would form, or last at a process's temperature, isn't tested here.", "the_layer_alone_in_rev-vdW-DF2": {"copies_by_their_bonds": {"P to 2 Al and 1 Rh": 4, "P to 1 Al and 1 Rh": 4}, "contacts_of_bonding_length_between_copies": {"P–P": 8}}, "known_errors": ["Against 9 binding energies of H, O and small molecules on Ru, Rh and Ir, derived from measurements, the mean absolute error was 0.33 eV (29% of the mean size) in rev-vdW-DF2, 0.49 (43%) in r²SCAN+rVV10, 0.33 (29%) in optB88-vdW and 0.29 (25%) in RPBE. In rev-vdW-DF2, all of them were too strong. RPBE's error is mostly that of NH₃ and two alkanes, which it binds too weakly or not at all. In rev-vdW-DF2, 7 differences between them of over 0.2 eV (0.61 on average) were 25% off, and 100% had the right sign. So rev-vdW-DF2 missed our pass mark (0.2 eV and 25%, with differences under 50% off and 85% right in sign). Trends between faces are barely tested. No measured case had a halogen, a precursor or a large ligand, or was on Mo or a compound.", "That check is of clean faces. Among spectators only two values were checked, water's binding among O on Ru and CO's barrier to burning among O on Rh (with 0.44 of a layer, against the measured 0.5), and the mean absolute error was 0.18 eV (20% of the mean size) in rev-vdW-DF2, 0.33 (37%) in r²SCAN+rVV10, 0.18 (21%) in optB88-vdW and 0.27 (30%) in RPBE. These are too few for a pass.", "A lower arrangement may exist. A fragment that is no step's reactant has seldom had such a start.", "Of 161 random states and tops on covered faces, a search twice as long from another seed found one lower by over 0.1 eV for 29 (18%), by 1.12 eV at most, and only a higher one for 25. It found one for 1 of the 2 that had none.", "In 14 random cases with no spin in the narrower cells, VASP's r²SCAN+rVV10 gave the saddles' heights over their two ends within 0.008 eV of this program's on average (1.0% of their mean size), and 0.04 eV at worst."], "search": "The learned potential PET-MAD relaxed 32 starts. Another learned potential relaxed the lowest again, with more starts. DFT relaxed 2 of the proposed structures.", "reaction": "Al(solid) → Al*", "its_energy_eV": {"covered": {"rev-vdW-DF2": -0.17, "r²SCAN+rVV10": -0.04, "optB88-vdW": -0.25, "RPBE": 0.01, "range": "0.26 eV, 221% of their mean size (0.21 eV without RPBE)", "signs": "too near zero to tell"}, "clean": {"rev-vdW-DF2": -0.6, "r²SCAN+rVV10": -0.55, "optB88-vdW": -0.64, "RPBE": -0.36}}, "rise_from_the_clean_face_eV": {"rev-vdW-DF2": 0.43, "r²SCAN+rVV10": 0.51, "optB88-vdW": 0.4, "RPBE": 0.38, "range": "0.13 eV, 30% of their mean size (0.11 eV without RPBE)", "signs": "agree"}, "in_rev-vdW-DF2": {"bonded": "Al to 1 Al and 2 P and 2 Rh", "bonded_on_the_clean_face": "Al to 2 Al and 2 Rh", "bonds_to_the_slab_Å": {"Al1–P(l)": [2.48, 2.48], "Al1–Al(s)": [2.72], "Al1–Rh(s)": [3.04, 3.04]}, "bader_charge_e": 0.8, "work_function_eV": {"the_layer_alone": 5.0, "with_it": 4.88}, "wavenumbers_cm-1": "129 196 225", "structure_Å": "Al1 0.00 0.00 2.40; Al(s) -1.14 0.81 0.07; Rh(s) 1.50 0.77 -0.12; Rh(s) -0.23 -1.67 -0.12; P(l) 2.43 0.32 2.04; P(l) 0.51 -2.40 2.04"}, "doubts": ["Some of these results are doubtful; see the notes after them."], "notes_on_the_results": {"doubts": ["Al* moves distant atoms of the slab or the layer by up to 0.49 Å, so its energy may include a change of the face itself."]}, "run_times": ["a search for a fragment's layers with the learned potential PET-MAD (82 atoms): 1,605 s on 16 vCPUs (AMD EPYC).", "anneals by molecular dynamics, and relaxations with a learned potential, and not DFT (72 atoms): 125 s on one shared H100.", "relaxations with a learned potential, and not DFT, 2 runs (72 to 73 atoms): 2 s each on one shared H100.", "rev-vdW-DF2 relaxation of a slab in our DFT code, 7 runs (72 to 73 atoms): 60 to 139 s each on 16 vCPUs (AMD EPYC, Intel Xeon).", "rev-vdW-DF2 single point on a slab in our DFT code, with a search for lower electronic states, 3 runs (72 to 73 atoms): 21 to 507 s each on 16 vCPUs (AMD EPYC, Intel Xeon).", "a search for a fragment's poses with the learned potential PET-MAD (73 atoms): 52 s on 16 vCPUs (AMD EPYC).", "r²SCAN+rVV10 single point on a slab in our DFT code, with a search for lower electronic states, 2 runs (72 to 73 atoms): 103 to 107 s each on 16 vCPUs (AMD EPYC).", "optB88-vdW single point on a slab in our DFT code, with a search for lower electronic states, 2 runs (72 to 73 atoms): 33 to 50 s each on 16 vCPUs (AMD EPYC).", "RPBE single point on a slab in our DFT code, with a search for lower electronic states, 2 runs (72 to 73 atoms): 20 to 27 s each on 16 vCPUs (AMD EPYC).", "rev-vdW-DF2 force constants of an adsorbate by finite differences in our DFT code (73 atoms): 75 s on 16 vCPUs (Intel Xeon)."]}